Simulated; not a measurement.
{"formula": "Bi2RuO6", "space_group": "C2/m", "property": "refractive index and optical absorption", "method": {"name": "r²SCAN by independent particles, moved to HSE06's gap, without excitons, local fields, phonons or spin–orbit coupling", "program": "dft", "known_error": "We have no test on magnets, and in our tests on 54 other crystals with direct gaps over 1.2 eV, it missed the refractive index measured below the gap by 3% on average."}, "notes": ["Spin–orbit coupling, which is left out, may change the gap and this spectrum.", "The onsets share the error of HSE06's gap. In our one test on a magnet of a 4d or 5d metal HSE06's gap was about 2 eV wider than the measured one, and in 44 magnetic insulators of 3d metals it missed by 0.7 eV on average.", "The remaining notes are on the crystal's structure and ground state.", "The ground state's band edges weren't searched for again with spin–orbit coupling, so its gap with that may be too wide. The ground state's two gaps alone don't show whether spin–orbit coupling has inverted the bands.", "The magnetic orders were compared without spin–orbit coupling, which is strong on Ru, and can change which is lowest.", "r²SCAN can choose the wrong magnetic order, or give one to a crystal that really has none."], "caution": "Some of these results are doubtful; see the notes after them.", "structure": {"cell": {"a": 15.846, "b": 3.809, "c": 8.064, "beta": 102}, "sites": [["Bi", "4i", 0.1629, 0, 0.0712], ["Bi", "4i", 0.177, 0, 0.6068], ["Ru", "4i", 0.4977, 0, 0.2951], ["O", "4i", 0.0045, 0, 0.7016], ["O", "4i", 0.2312, 0, 0.3635], ["O", "4i", 0.2549, 0, 0.8826], ["O", "4i", 0.3887, 0, 0.1693], ["O", "4i", 0.4258, 0, 0.8363], ["O", "4i", 0.4222, 0, 0.4894]], "relaxed_in": "r²SCAN", "starting_structure": "a guess, made by putting other elements into another crystal's structure, and relaxing or resizing it with learned potentials"}, "values": {"refractive_index_at_long_wavelengths": 3.21, "electronic_permittivity": 10.5, "refractive_index_at_589_nm": 3.05, "refractive_index_at_589_nm_by_polarisation": {"along b": 2.99, "at 7° from c": 2.87, "nearly perpendicular to the bc plane": 3.3}, "birefringence_at_long_wavelengths": 0.91, "birefringence_at_589_nm": 0.433, "abbe_number": null, "onset_of_direct_absorption_at_1_per_μm_eV": 1.41, "onset_above_band_gap_eV": 0.05, "onset_of_direct_absorption_at_10_per_μm_eV": 1.6, "direct_absorption_at_589_nm_per_μm": 43, "efficiency_of_an_ideal_solar_cell_0.5_μm_thick_by_direct_absorption_percent": 31.6}, "ground_state": {"method": "r²SCAN", "program": "dft", "energy_above_hull_meV_per_atom": 0, "magnetic_order": "antiferromagnetic"}, "notes_on_the_results": {"notes": ["Every transition is moved up by 0.97 eV, which makes the least direct gap 1.38 eV, as in HSE06. That is also its band gap, to within 0.02 eV.", "The transition across r²SCAN's least direct gap is weak: its Kane energy 2|p|²/m is 0.03 eV, as a mean over polarisations. The first transition at that point whose mean Kane energy is 1 eV or more lies 2.15 eV higher.", "Some polarisation reaches 1 per μm at 1.38 eV, and at 1.54 eV all of them do, a spread of 0.16 eV.", "Up to 8 eV, the mean ε₂, smoothed, has peaks of 15 at 2.0 eV, 8.0 at 3.0 eV and 8.9 at 6.8 eV.", "Light of 589 nm lies above the direct gap, so the index there is the real part of a complex one, which we haven't tested and which can change fast with the wavelength. The mean index doesn't rise from 656 nm to 486, where it is 4.25 and 2.73, so it has no Abbe number.", "The mean indices, the absorption, its onsets and the efficiency are from n and k averaged over the three principal polarisations, whose permittivities are the eigenvalues of the complex tensor. The electronic permittivity is the mean of those eigenvalues in the static limit, and so needn't be the mean index squared. At 589 nm the three polarisations have indices of 2.89, 2.99 and 3.29, and coefficients 4πk/λ of 14, 111 and 5.0 per μm. The principal polarisations aren't all linear here, so their indices differ from those of linear ones, which give the birefringence. The onsets that are given for single polarisations are for linear ones, which needn't be these. Where the polarisations differ much, a real film or powder can be far from their mean, depending on its grains' size and orientation. Strong transitions at lower photon energies push at least one polarisation's ε₁ near or below zero there. Local fields and those transitions' lifetimes would move and weaken that resonance, so the values at this wavelength are only rough.", "Sunlight (AM1.5G) offers 34.1 mA/cm² above the band gap of 1.37 eV, of which a film 500 nm thick on a mirror, with no reflection at its front, absorbs 32.1. With only the radiative loss of a perfect absorber with that gap, a film's efficiency would be 31.6%. That is as uncertain as the absorption near the edge.", "The shift exceeds the gap that it corrects, so the strength of the absorption near the edge is uncertain. Where that absorption is strong, the index is uncertain too, even at long wavelengths. In a magnet one shift for all transitions is crude, and those within an ion's own shell, which colour many such crystals, are missing. With Bi, spin–orbit coupling could lower the edge by as much as 1.2 eV. If p, d or f levels of Bi form a band edge, spin–orbit coupling mixes them, which can brighten a weak or forbidden transition, though not one that parity forbids, and can shrink the spread between polarisations.", "HSE06 can hold up moments and open a false gap in a compound of a 4d or 5d metal that is really a metal, as many ruthenates and molybdates are.", "The remaining notes are on the crystal's structure and ground state.", "Without a U, the gap in r²SCAN of a compound with moments on an open d shell can be several times too narrow."]}, "run_times": {"this_property": ["HSE06 single point with band energies (36 atoms, 18 k-points, bands at 6 k-points, spin-polarised): 8.2 min on 32 vCPUs (Intel Xeon).", "r²SCAN single point with independent-particle optics, 2 runs (36 atoms, 96 k-points, spin-polarised): 87 s (1 k-point for the optics, 61 empty bands) and 75 min (124 empty bands) on 16 vCPUs (AMD EPYC).", "Together these used 25 vCPU-hours."]}}